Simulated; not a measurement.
{"material": "amorphous SiO₂/largely crystalline HfO₂ with an oxide layer of 75% Ti and 25% Hg", "family": "dipole layers between amorphous silica and largely crystalline hafnia", "design": {"dopant": "Ti", "codopant": "Hg", "share": 25}, "added_cations_1e14_per_cm2": {"Hg": 1.81, "Ti": 5.44}, "method": "Learned potentials made this structure. NEP89 quenched the two films, and PET-MAD relaxed them, and then, with every mass set to 25 u, melted the middle of the stack at 5000 K, held it at 3200 K for 4.5 ps, cooled it to 1400 K in 9 ps and then to 100 K, and relaxed it. r²SCAN at 500 eV (PAW, Γ point, dipole correction) then relaxed it for up to 12 steps, towards 0.12 eV/Å. Atoms tagged 0 stayed where the potentials put them, and those tagged 2 moved as one body. The undoped stacks' and crystalline oxides' values were calculated beforehand in the DFT code, with the same PAW files. A threshold shift is the vacuum step of a blank, which is the same stack with a layer of HfO₂, less this stack's.", "check_against_measurements": "This method missed its check: for six elements, differences between mean shifts were 0.32 V off, where 0.25 was allowed and predicting no change gives 0.44. That supports a large change's direction, and not its size. The other quantities are unchecked. No measured shift was compared for Hg. Measured with Ti alone, in other stacks: about +0.25 V for 1 nm of its oxide (Maeng et al., Applied Physics Letters 96, 082905, 2010).", "limits": "There is no silicon channel, gate metal or fixed charge, and the layer was put at the interface by hand. The potentials have no explicit long-range electrostatics. PET-MAD's energies favour large dipoles more than r²SCAN's do, so it probably exaggerates differences between layers. The slab's free faces can set its gap. The melt's height is fixed by an assumed volume for each oxide, which the added thickness mostly repeats.", "note": "This is one small glass. Its step scatters from glass to glass by 0.6 to 1.2 V, depending on the layer, so only the mean of many is a prediction. A state's shares are as the DFT code divides it among the atoms, and another division would give other shares.", "zero_of_the_shifts": "The blank only adds HfO₂ to HfO₂, which should shift nothing, yet its vacuum step lies 0.26 ± 0.05 V from that of the stack with no layer, for an unknown cause. So the zero of these shifts is unsure by about that much, and those from the blank were mostly more negative than the measured ones.", "threshold_shift_of_all_cells_V": {"mean": -0.39, "standard_error": 0.068, "cells": 112, "mean_from_the_stack_with_no_layer": -0.12}, "r2SCAN": {"vacuum_step_hafnia_less_silica_eV": -1.319, "slab_gap_eV": 0.356, "highest_filled_state_shares": {"O": 0.89, "Si": 0.03, "Hf": 0.0, "Ti": 0.0, "Hg": 0.08}, "lowest_empty_state_shares": {"O": 0.38, "Si": 0.01, "Hf": 0.0, "Ti": 0.08, "Hg": 0.53}, "threshold_shift_V": 0.523, "largest_force_left_eV_per_angstrom": 1.901, "dopants": {"Hg": {"effective_coordination_number": 2.27, "oxygen_bond_angstrom": 2.111, "share_of_its_oxygens_on_Si": 0.67, "share_of_its_oxygens_on_Hf": 0.0}, "Ti": {"effective_coordination_number": 4.06, "oxygen_bond_angstrom": 1.848, "share_of_its_oxygens_on_Si": 0.43, "share_of_its_oxygens_on_Hf": 0.52}}, "Si_O_Si_bridges": 39, "oxygens_on_one_Si": 18, "O_O_bonds": 0}, "structure_from_the_learned_potentials": {"cell_angstrom": [10.5, 10.5, 29.0], "elements": "O Si O O Si O O O Si O O O Si Si O O Si O O Si Si Si O O O O O O O Si Si O O Si O Si Si O Si O O O O O O O Si O O Si O Si O Si O Si O O O Si O O O Si O O Si Si O O O O O O Hf O O Hf O Hf O Hf O O Hf O O O O O O Hf O O Hf Hf O O Hf O Hf O O O O O O Hf Hf Hf O Hf O Hf Hf O Hf O O O O Hf O O O Hf Hf O O Hf O O O Hf O O Hf O O O Hf O O O O O Ti O O Ti Ti O O Hg Ti Ti O O O O O Hg Ti O O O", "tags": "1110100111100111100000000110110111001101000010001111101001101001000010112221222212112121221121211111221121111122211211221122122112221211122212211111111111111111111111", "positions_angstrom": [[2.83, 5.46, 14.384], [6.168, 6.747, 15.878], [5.968, 6.168, 9.198], [5.727, 4.44, 7.384], [3.702, 8.614, 11.479], [9.86, 3.636, 5.984], [4.069, 10.345, 7.723], [9.768, 9.016, 10.531], [0.728, 1.346, 13.514], [6.915, 3.869, 9.772], [2.399, 8.124, 15.218], [3.89, 1.062, 5.38], [5.192, 7.603, 6.168], [7.996, 1.514, 13.055], [0.862, 4.84, 10.036], [3.212, 5.784, 9.228], [1.618, 6.1, 9.348], [2.062, 2.992, 5.733], [9.553, 6.292, 6.142], [6.739, 4.906, 8.542], [4.602, 10.347, 6.178], [10.162, 10.208, 6.61], [0.714, 2.523, 7.921], [4.682, 3.587, 5.296], [3.867, 2.398, 7.639], [5.515, 4.239, 18.724], [1.835, 1.534, 12.332], [0.279, 1.008, 5.813], [8.908, 2.236, 9.242], [8.502, 8.61, 9.527], [3.622, 2.554, 6.019], [1.364, 7.408, 10.285], [4.635, 9.519, 17.287], [1.454, 5.34, 17.222], [6.201, 0.14, 6.345], [4.479, 6.776, 9.012], [0.098, 7.817, 11.275], [0.606, 1.13, 10.26], [4.22, 1.172, 8.665], [3.124, 1.31, 9.862], [7.399, 4.626, 5.408], [4.439, 8.884, 5.47], [8.222, 4.952, 7.855], [5.248, 6.187, 5.374], [5.65, 1.284, 9.361], [1.017, 6.368, 7.85], [5.783, 4.693, 5.792], [9.318, 7.638, 8.478], [9.07, 8.974, 14.578], [10.36, 4.979, 11.332], [2.523, 9.731, 11.224], [2.045, 0.762, 10.911], [9.649, 1.517, 13.144], [8.778, 4.847, 6.309], [4.938, 9.288, 12.322], [7.301, 9.563, 6.848], [8.658, 9.953, 6.069], [0.69, 4.732, 12.674], [3.23, 7.392, 12.426], [10.303, 7.266, 7.234], [7.578, 1.958, 11.528], [10.142, 0.188, 8.164], [4.367, 7.405, 7.539], [8.11, 3.006, 10.423], [7.586, 9.566, 8.451], [0.325, 8.695, 6.58], [10.347, 1.604, 8.932], [0.586, 2.57, 6.305], [9.156, 3.932, 11.21], [6.732, 8.081, 6.446], [0.119, 9.081, 16.469], [4.275, 8.013, 10.074], [8.69, 9.394, 21.689], [5.19, 6.671, 21.888], [1.691, 8.146, 23.274], [6.47, 7.978, 19.326], [3.432, 1.75, 23.698], [10.437, 0.309, 22.168], [5.184, 4.142, 21.692], [10.437, 5.558, 22.175], [2.006, 3.965, 16.513], [5.192, 8.145, 23.279], [1.52, 8.864, 18.777], [8.67, 5.88, 18.268], [6.938, 0.307, 22.175], [3.841, 8.073, 19.188], [6.936, 1.747, 23.703], [3.081, 2.977, 19.612], [10.44, 9.441, 23.641], [1.688, 6.671, 21.886], [2.35, 6.639, 17.648], [7.744, 4.198, 18.809], [1.687, 1.422, 21.882], [9.137, 8.812, 18.504], [8.684, 2.894, 23.279], [1.152, 3.069, 19.62], [3.841, 0.432, 20.098], [1.248, 2.387, 14.693], [5.006, 2.518, 19.678], [8.991, 0.621, 17.595], [1.685, 2.893, 23.276], [6.944, 9.441, 23.652], [6.975, 0.06, 20.114], [5.588, 1.144, 18.232], [3.44, 7.001, 23.698], [6.651, 5.378, 15.167], [1.124, 1.915, 17.993], [2.814, 8.666, 17.172], [0.911, 4.499, 14.619], [0.394, 10.382, 18.078], [10.437, 1.746, 23.699], [3.438, 5.558, 22.173], [8.689, 6.672, 21.887], [5.222, 9.676, 19.395], [1.855, 7.042, 19.672], [8.687, 1.424, 21.886], [8.503, 9.232, 16.527], [3.416, 5.786, 20.12], [3.442, 9.444, 23.65], [10.442, 6.999, 23.702], [6.974, 5.707, 20.127], [8.523, 7.288, 19.577], [5.196, 9.392, 21.693], [5.188, 1.42, 21.889], [6.814, 10.282, 15.836], [8.691, 8.145, 23.276], [6.937, 5.557, 22.176], [10.449, 6.746, 20.205], [9.485, 3.092, 19.306], [3.437, 0.308, 22.172], [6.928, 4.19, 23.653], [1.694, 9.392, 21.689], [7.064, 2.626, 19.994], [5.184, 2.895, 23.278], [3.97, 2.017, 16.307], [10.386, 0.61, 20.009], [5.179, 6.335, 19.122], [8.679, 4.144, 21.695], [6.942, 6.997, 23.704], [1.685, 4.142, 21.692], [8.507, 1.268, 19.461], [10.43, 4.189, 23.649], [3.433, 4.192, 23.65], [5.146, 6.514, 17.118], [7.41, 7.625, 16.374], [0.513, 8.091, 12.801], [5.27, 0.558, 16.485], [7.226, 0.085, 13.17], [1.083, 4.891, 18.758], [2.245, 1.993, 16.413], [3.466, 7.046, 14.179], [2.128, 0.087, 16.806], [7.626, 3.38, 17.0], [4.396, 3.664, 12.275], [0.325, 8.792, 14.539], [7.765, 3.9, 15.296], [9.688, 6.456, 11.278], [0.517, 5.897, 16.04], [5.308, 7.635, 14.706], [7.351, 2.509, 14.146], [9.45, 4.176, 14.858], [6.287, 10.178, 10.48], [5.86, 9.627, 13.977], [4.619, 0.085, 14.677], [7.324, 8.321, 10.575], [0.961, 10.414, 14.165]]}, "structure_after_r2SCAN": {"cell_angstrom": [10.5, 10.5, 29.0], "elements": "O Si O O Si O O O Si O O O Si Si O O Si O O Si Si Si O O O O O O O Si Si O O Si O Si Si O Si O O O O O O O Si O O Si O Si O Si O Si O O O Si O O O Si O O Si Si O O O O O O Hf O O Hf O Hf O Hf O O Hf O O O O O O Hf O O Hf Hf O O Hf O Hf O O O O O O Hf Hf Hf O Hf O Hf Hf O Hf O O O O Hf O O O Hf Hf O O Hf O O O Hf O O Hf O O O Hf O O O O O Ti O O Ti Ti O O Hg Ti Ti O O O O O Hg Ti O O O", "tags": "1110100111100111100000000110110111001101000010001111101001101001000010112221222212112121221121211111221121111122211211221122122112221211122212211111111111111111111111", "positions_angstrom": [[2.864, 5.136, 14.202], [5.958, 6.765, 15.829], [5.969, 6.169, 9.213], [5.727, 4.44, 7.384], [3.653, 8.66, 11.451], [9.86, 3.636, 5.984], [4.069, 10.345, 7.723], [9.781, 9.007, 10.52], [0.606, 1.271, 13.473], [6.869, 3.839, 9.753], [2.39, 7.94, 15.167], [3.89, 1.062, 5.38], [5.192, 7.603, 6.168], [7.888, 1.526, 12.994], [0.905, 4.814, 10.065], [3.227, 5.771, 9.214], [1.635, 6.074, 9.332], [2.062, 2.992, 5.733], [9.553, 6.292, 6.142], [6.739, 4.906, 8.542], [4.602, 10.347, 6.178], [10.162, 10.208, 6.61], [0.714, 2.523, 7.921], [4.682, 3.587, 5.296], [3.867, 2.398, 7.639], [5.296, 4.228, 18.566], [1.847, 1.635, 12.391], [0.279, 1.008, 5.813], [8.882, 2.202, 9.199], [8.509, 8.602, 9.513], [3.622, 2.554, 6.019], [1.384, 7.384, 10.281], [4.499, 9.515, 17.158], [1.253, 5.284, 17.181], [6.201, 0.14, 6.345], [4.479, 6.776, 9.012], [0.078, 7.768, 11.218], [0.613, 1.192, 10.296], [4.22, 1.172, 8.665], [3.168, 1.388, 9.914], [7.399, 4.626, 5.408], [4.439, 8.884, 5.47], [8.222, 4.952, 7.855], [5.248, 6.187, 5.374], [5.668, 1.263, 9.322], [1.017, 6.368, 7.85], [5.783, 4.693, 5.792], [9.318, 7.638, 8.478], [8.936, 8.835, 14.476], [10.317, 4.947, 11.281], [2.476, 9.788, 11.226], [2.06, 0.839, 10.919], [9.534, 1.536, 13.17], [8.778, 4.847, 6.309], [4.909, 9.339, 12.252], [7.301, 9.563, 6.848], [8.658, 9.953, 6.069], [0.507, 4.666, 12.723], [3.179, 7.481, 12.465], [10.303, 7.266, 7.234], [7.526, 1.947, 11.466], [10.142, 0.188, 8.164], [4.367, 7.405, 7.539], [8.086, 2.983, 10.359], [7.586, 9.566, 8.451], [0.325, 8.695, 6.58], [10.347, 1.604, 8.932], [0.586, 2.57, 6.305], [9.124, 3.896, 11.152], [6.732, 8.081, 6.446], [0.003, 9.104, 16.329], [4.228, 8.02, 10.071], [8.494, 9.294, 21.582], [4.995, 6.571, 21.781], [1.496, 8.045, 23.167], [6.306, 7.932, 19.211], [3.237, 1.649, 23.59], [10.242, 0.209, 22.06], [4.988, 4.042, 21.584], [10.242, 5.458, 22.068], [1.78, 3.918, 16.426], [4.997, 8.044, 23.171], [1.355, 8.793, 18.672], [8.478, 5.796, 18.135], [6.743, 0.207, 22.068], [3.676, 8.027, 19.07], [6.741, 1.647, 23.596], [2.86, 2.936, 19.39], [10.245, 9.34, 23.534], [1.493, 6.57, 21.779], [2.158, 6.565, 17.593], [7.567, 4.146, 18.712], [1.492, 1.321, 21.775], [9.021, 8.678, 18.346], [8.489, 2.794, 23.172], [0.948, 3.021, 19.613], [3.633, 0.334, 19.994], [1.06, 2.271, 14.734], [4.78, 2.575, 19.595], [8.789, 0.519, 17.528], [1.489, 2.793, 23.168], [6.748, 9.34, 23.544], [6.78, 0.017, 19.99], [5.368, 1.206, 18.087], [3.244, 6.901, 23.59], [6.338, 5.347, 15.12], [0.883, 1.846, 17.939], [2.723, 8.541, 17.154], [0.53, 4.387, 14.637], [0.216, 10.291, 18.043], [10.241, 1.646, 23.592], [3.243, 5.458, 22.066], [8.494, 6.571, 21.78], [5.029, 9.64, 19.325], [1.646, 6.996, 19.63], [8.492, 1.324, 21.778], [8.393, 9.174, 16.426], [3.232, 5.749, 20.022], [3.247, 9.343, 23.542], [10.246, 6.898, 23.595], [6.803, 5.632, 20.025], [8.327, 7.198, 19.459], [5.0, 9.292, 21.586], [4.993, 1.32, 21.782], [6.675, 10.216, 15.762], [8.496, 8.044, 23.168], [6.742, 5.456, 22.069], [10.247, 6.69, 20.103], [9.296, 3.035, 19.172], [3.242, 0.207, 22.065], [6.732, 4.089, 23.545], [1.499, 9.292, 21.581], [6.848, 2.596, 19.874], [4.989, 2.795, 23.17], [3.795, 2.059, 16.129], [10.189, 0.55, 19.912], [5.003, 6.291, 19.054], [8.483, 4.044, 21.587], [6.746, 6.897, 23.596], [1.489, 4.042, 21.585], [8.314, 1.225, 19.404], [10.234, 4.089, 23.541], [3.238, 4.092, 23.542], [4.868, 6.583, 17.01], [7.254, 7.561, 16.309], [0.478, 7.966, 12.764], [5.146, 0.545, 16.405], [7.233, 0.047, 13.112], [0.848, 4.816, 18.684], [2.018, 1.884, 16.484], [3.448, 6.924, 14.127], [2.03, 0.044, 16.74], [7.355, 3.249, 16.888], [3.812, 3.368, 14.045], [0.18, 8.686, 14.436], [7.43, 3.858, 15.248], [9.652, 6.42, 11.197], [0.379, 5.878, 15.943], [5.195, 7.687, 14.605], [7.072, 2.513, 14.019], [9.15, 4.097, 14.828], [6.258, 10.113, 10.374], [5.81, 9.679, 13.885], [4.632, 0.345, 14.44], [7.321, 8.305, 10.55], [0.867, 10.292, 13.965]]}, "run_times": ["melt and quench of 2 cells with the learned potential PET-MAD, 64 runs (166 atoms): 3,304 to 5,383 s each on 4 vCPUs (AMD EPYC, Intel Xeon).", "r²SCAN relaxation, 123 runs (166 atoms): 114 to 1,283 s each on 16 vCPUs (AMD EPYC, Intel Xeon).", "HSE06 single point, 4 runs (166 atoms): 434 to 530 s each on 16 vCPUs (AMD EPYC)."]}